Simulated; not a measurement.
{"formula": "Sc3S4", "space_group": "C2/m", "property": "surface energy and work function", "of": {"face": "(2 0 1)", "termination": "S, with Sc at 0.56 Å beneath it as cut"}, "method": {"name": "r²SCAN on a slab", "program": "dft", "known_error": "In our r²SCAN tests, work functions were 0.2 eV too low on average and up to 0.7 (37 faces of 16 crystals), and five elements' mean surface energies within 21% of measurement; compounds' are untested."}, "notes": ["The surface stress is rough: in our test on one face of a metal, it went from 0.8 to 1.9 N/m with the mesh and the thickness.", "The cut breaks 11.2 Sc–S (2.56 to 2.63 Å) bonds per nm², for the two new faces together.", "The slab is bare and stoichiometric. A learned potential (PET-OMat) chose its cut and starting positions, from which r²SCAN relaxed it. A reconstruction may have been missed, and no other thickness was tried."], "structure": {"cell": {"a": 12.216, "b": 3.68, "c": 6.402, "beta": 101.36}, "sites": [["Sc", "2a", 0, 0, 0], ["Sc", "4i", 0.245, 0, 0.742], ["S", "4i", 0.1302, 0, 0.3652], ["S", "4i", 0.3754, 0, 0.1214]], "relaxed_in": "r²SCAN", "starting_structure": "a guess, made by putting other elements into another crystal's structure, and relaxing or resizing it with learned potentials", "slab": {"atoms": 28, "thickness_A": 15.8, "surface_cell": {"a": 3.68, "b": 9.85, "gamma": 79.2}}}, "values": {"surface_energy_J_per_m2": 0.59, "work_function_eV": 4.01, "tensile_surface_stress_averaged_over_directions_N_per_m": 1.3, "outer_atoms_move_out_from_slab_middle_A": {"S": -0.01}}, "ground_state": {"method": "r²SCAN", "program": "dft", "energy_above_hull_meV_per_atom": 0, "magnetic_order": "none"}, "run_times": {"this_property": ["The learned potential PET-OMat, first guess at the structure, which DFT may not use (7 atoms): 7 s on 4 vCPUs (AMD EPYC).", "The learned potential PET-OMat, screening and relaxations of candidate slabs, 3 runs (at most 112 atoms): from 28 s (1 face) to 2.8 min (15 faces) on 16 vCPUs (AMD EPYC), summing to 3.8 min.", "r²SCAN relaxation in a fixed cell, 3 runs (cell with vacuum): from 11 s (14 atoms, 60 k-points, 4 steps) to 51 s (42 atoms, 25 k-points, 4 steps) on 16 vCPUs, summing to 92 s.", "r²SCAN single point, 6 runs: from 14 s (14 atoms, 135 k-points, cell with vacuum) to 60 s (28 atoms, 90 k-points, cell with vacuum) on 16 vCPUs, summing to 3.5 min.", "Together these used 2.4 vCPU-hours.", "These runs were for 3 cuts of its faces together."]}}